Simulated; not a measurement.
{"material": "amorphous SiO₂/largely crystalline HfO₂ with an oxide layer of 50% Ac and 50% Ge", "family": "dipole layers between amorphous silica and largely crystalline hafnia", "design": {"dopant": "Ge", "codopant": "Ac", "share": 50}, "added_cations_1e14_per_cm2": {"Ac": 3.63, "Ge": 3.63}, "method": "Learned potentials made this structure. NEP89 quenched the two films, and PET-MAD relaxed them, and then, with every mass set to 25 u, melted the middle of the stack at 5000 K, held it at 3200 K for 4.5 ps, cooled it to 1400 K in 9 ps and then to 100 K, and relaxed it. r²SCAN at 500 eV (PAW, Γ point, dipole correction) then relaxed it for up to 12 steps, towards 0.12 eV/Å. Atoms tagged 0 stayed where the potentials put them, and those tagged 2 moved as one body. The undoped stacks' and crystalline oxides' values were calculated beforehand in the DFT code, with the same PAW files. A threshold shift is the vacuum step of a blank, which is the same stack with a layer of HfO₂, less this stack's.", "check_against_measurements": "This method missed its check: for six elements, differences between mean shifts were 0.32 V off, where 0.25 was allowed and predicting no change gives 0.44. That supports a large change's direction, and not its size. The other quantities are unchecked. No measured shift was compared for Ac. No measured shift was compared for Ge.", "limits": "There is no silicon channel, gate metal or fixed charge, and the layer was put at the interface by hand. The potentials have no explicit long-range electrostatics. PET-MAD's energies favour large dipoles more than r²SCAN's do, so it probably exaggerates differences between layers. The slab's free faces can set its gap. The melt's height is fixed by an assumed volume for each oxide, which the added thickness mostly repeats.", "note": "This is one small glass. Its step scatters from glass to glass by 0.6 to 1.2 V, depending on the layer, so only the mean of many is a prediction. A state's shares are as the DFT code divides it among the atoms, and another division would give other shares.", "zero_of_the_shifts": "The blank only adds HfO₂ to HfO₂, which should shift nothing, yet its vacuum step lies 0.26 ± 0.05 V from that of the stack with no layer, for an unknown cause. So the zero of these shifts is unsure by about that much, and those from the blank were mostly more negative than the measured ones.", "threshold_shift_of_all_cells_V": {"mean": -0.442, "standard_error": 0.082, "cells": 124, "mean_from_the_stack_with_no_layer": -0.177}, "r2SCAN": {"vacuum_step_hafnia_less_silica_eV": 0.136, "slab_gap_eV": 3.62, "highest_filled_state_shares": {"O": 0.95, "Si": 0.0, "Hf": 0.05, "Ac": 0.0, "Ge": 0.0}, "lowest_empty_state_shares": {"O": 0.62, "Si": 0.03, "Hf": 0.16, "Ac": 0.03, "Ge": 0.15}, "threshold_shift_V": -1.087, "largest_force_left_eV_per_angstrom": 0.103, "dopants": {"Ac": {"effective_coordination_number": 6.12, "oxygen_bond_angstrom": 2.578, "share_of_its_oxygens_on_Si": 0.25, "share_of_its_oxygens_on_Hf": 0.83}, "Ge": {"effective_coordination_number": 4.06, "oxygen_bond_angstrom": 1.783, "share_of_its_oxygens_on_Si": 0.0, "share_of_its_oxygens_on_Hf": 0.94}}, "Si_O_Si_bridges": 44, "oxygens_on_one_Si": 8, "O_O_bonds": 0}, "structure_from_the_learned_potentials": {"cell_angstrom": [10.5, 10.5, 29.0], "elements": "O O O O Si O O Si O O O Si O O Si O O Si O O O O O O O O O O Si O Si O Si O O Si O Si O O O O Si O Si O O Si O O Si Si Si O O Si O O O O O Si Si O Si Si O Si Si Si O O O O O O O O O O Hf Hf Hf Hf Hf O Hf O O Hf Hf O O O O O O O O Hf O O O Hf Hf O Hf O O Hf Hf O Hf O O Hf O O O O O O Hf O O Hf Hf Hf O O Hf Hf Hf O Hf O O O O O O O O O O Ac O O Ge Ac O O O O O O Ac O O O Ge Ge Ge O O Ac", "tags": "0100001010110000100011001011011001110111011010101010100011111110001101102121212122212111221212222211221212211112222121111221121121112222111112211111111111111111111111", "positions_angstrom": [[1.927, 1.31, 7.426], [7.194, 9.481, 11.493], [3.949, 4.829, 5.654], [0.362, 1.265, 5.305], [1.901, 1.433, 5.793], [4.692, 8.739, 5.17], [7.18, 6.305, 14.648], [2.369, 4.428, 5.784], [10.336, 3.369, 13.441], [0.579, 6.617, 7.228], [0.239, 5.042, 9.347], [6.405, 6.431, 10.562], [9.398, 4.539, 7.005], [5.057, 4.369, 7.855], [8.849, 8.543, 5.85], [2.846, 0.21, 5.278], [1.516, 9.478, 12.069], [0.757, 1.27, 8.542], [10.086, 7.746, 5.129], [2.122, 8.178, 5.649], [9.634, 10.307, 11.79], [3.693, 2.404, 16.735], [7.41, 8.107, 5.217], [7.438, 3.297, 8.231], [5.214, 2.943, 10.004], [5.612, 6.641, 6.464], [4.452, 7.691, 8.901], [4.045, 8.847, 12.428], [5.364, 5.053, 6.424], [4.899, 1.137, 12.168], [5.742, 2.295, 11.43], [6.166, 9.104, 7.288], [8.04, 3.655, 6.754], [2.283, 3.072, 13.733], [2.843, 5.241, 9.5], [8.303, 8.417, 8.952], [9.86, 1.13, 7.737], [0.656, 0.101, 11.322], [7.068, 1.486, 10.814], [1.18, 2.686, 9.361], [2.357, 2.89, 5.231], [8.76, 8.079, 13.053], [7.268, 7.446, 13.477], [6.804, 4.389, 5.943], [1.159, 2.967, 12.563], [1.598, 4.3, 7.24], [7.012, 7.5, 9.459], [5.981, 8.136, 5.981], [7.927, 10.014, 9.085], [1.528, 5.65, 5.03], [6.877, 10.492, 10.228], [9.491, 1.085, 6.15], [6.115, 3.868, 9.005], [8.904, 10.156, 5.698], [3.611, 9.394, 7.476], [0.962, 7.053, 5.711], [5.995, 3.49, 12.493], [0.808, 0.133, 9.7], [9.261, 8.19, 10.295], [1.052, 1.539, 11.893], [6.804, 5.018, 9.921], [8.763, 8.96, 11.67], [3.588, 6.688, 9.846], [8.875, 8.168, 7.424], [4.966, 9.235, 8.367], [0.256, 5.11, 7.743], [4.786, 6.261, 10.901], [1.564, 4.215, 9.844], [3.306, 9.262, 5.877], [2.592, 8.268, 12.084], [5.388, 10.22, 9.567], [8.444, 2.309, 5.93], [2.649, 6.63, 23.908], [2.585, 2.513, 19.528], [2.645, 1.381, 23.911], [6.358, 8.65, 14.028], [6.147, 9.07, 23.967], [10.07, 9.52, 16.35], [4.394, 1.42, 21.957], [6.555, 8.107, 20.084], [9.648, 5.259, 22.437], [4.397, 2.674, 23.541], [0.898, 7.922, 23.539], [0.782, 1.516, 19.75], [7.896, 7.923, 23.538], [6.348, 1.006, 14.712], [5.797, 9.277, 18.801], [1.149, 1.557, 15.869], [7.896, 1.423, 21.956], [0.897, 2.672, 23.54], [0.824, 3.53, 15.255], [2.648, 9.071, 23.97], [3.652, 10.433, 14.877], [0.899, 4.144, 22.151], [0.893, 1.422, 21.955], [2.648, 3.822, 23.968], [9.646, 6.627, 23.909], [7.894, 6.673, 21.954], [2.156, 7.135, 13.158], [2.935, 0.546, 16.596], [6.145, 6.629, 23.909], [9.647, 3.818, 23.962], [2.565, 10.441, 20.32], [2.65, 0.009, 22.442], [2.272, 8.886, 18.873], [6.147, 1.38, 23.911], [6.147, 5.259, 22.438], [9.572, 5.685, 20.331], [10.45, 3.327, 19.873], [0.874, 5.241, 19.616], [4.154, 1.428, 19.872], [7.897, 9.396, 22.151], [6.147, 0.009, 22.441], [9.648, 9.067, 23.962], [6.148, 3.821, 23.966], [8.503, 8.435, 17.04], [4.395, 6.67, 21.952], [8.883, 8.012, 18.803], [6.021, 5.516, 20.248], [4.072, 6.852, 15.146], [9.763, 1.723, 18.047], [4.397, 4.144, 22.151], [4.397, 7.921, 23.539], [2.628, 8.912, 16.913], [1.866, 5.152, 15.22], [7.898, 2.674, 23.539], [5.598, 6.419, 16.156], [5.12, 3.504, 17.38], [4.397, 9.394, 22.152], [2.906, 5.381, 20.192], [5.053, 10.169, 13.545], [7.825, 6.618, 19.832], [9.649, 0.009, 22.439], [0.901, 9.395, 22.152], [2.648, 5.259, 22.439], [7.897, 4.145, 22.15], [4.201, 0.078, 18.221], [7.331, 10.288, 17.451], [5.484, 2.801, 19.204], [1.251, 7.252, 18.955], [9.553, 6.885, 16.235], [9.648, 1.377, 23.912], [0.896, 6.67, 21.954], [4.116, 7.901, 19.204], [6.03, 0.259, 20.167], [3.708, 5.131, 13.471], [5.515, 4.456, 15.519], [1.303, 0.222, 18.052], [9.376, 5.322, 17.061], [1.46, 7.503, 15.46], [1.64, 4.107, 11.482], [2.488, 7.573, 10.615], [0.465, 4.894, 17.67], [7.928, 5.357, 18.03], [4.751, 5.518, 17.919], [6.904, 2.566, 16.907], [7.517, 3.534, 14.317], [9.402, 4.18, 15.727], [6.929, 6.642, 12.08], [8.929, 1.274, 15.552], [7.3, 1.008, 16.169], [4.435, 6.192, 19.739], [10.303, 0.729, 16.747], [9.66, 0.443, 20.36], [6.468, 7.928, 17.202], [8.033, 2.208, 19.665]]}, "structure_after_r2SCAN": {"cell_angstrom": [10.5, 10.5, 29.0], "elements": "O O O O Si O O Si O O O Si O O Si O O Si O O O O O O O O O O Si O Si O Si O O Si O Si O O O O Si O Si O O Si O O Si Si Si O O Si O O O O O Si Si O Si Si O Si Si Si O O O O O O O O O O Hf Hf Hf Hf Hf O Hf O O Hf Hf O O O O O O O O Hf O O O Hf Hf O Hf O O Hf Hf O Hf O O Hf O O O O O O Hf O O Hf Hf Hf O O Hf Hf Hf O Hf O O O O O O O O O O Ac O O Ge Ac O O O O O O Ac O O O Ge Ge Ge O O Ac", "tags": "0100001010110000100011001011011001110111011010101010100011111110001101102121212122212111221212222211221212211112222121111221121121112222111112211111111111111111111111", "positions_angstrom": [[1.927, 1.31, 7.426], [7.322, 9.614, 11.471], [3.949, 4.829, 5.654], [0.362, 1.265, 5.305], [1.901, 1.433, 5.793], [4.692, 8.739, 5.17], [7.72, 6.228, 14.503], [2.369, 4.428, 5.784], [10.695, 3.287, 13.38], [0.579, 6.617, 7.228], [0.281, 5.062, 9.342], [6.52, 6.44, 10.519], [9.398, 4.539, 7.005], [5.057, 4.369, 7.855], [8.849, 8.543, 5.85], [2.846, 0.21, 5.278], [1.684, 9.43, 12.03], [0.757, 1.27, 8.542], [10.086, 7.746, 5.129], [2.122, 8.178, 5.649], [9.818, 10.4, 11.746], [4.371, 2.416, 16.597], [7.41, 8.107, 5.217], [7.438, 3.297, 8.231], [5.276, 3.026, 10.057], [5.612, 6.641, 6.464], [4.466, 7.718, 8.922], [4.276, 8.898, 12.332], [5.364, 5.053, 6.424], [5.187, 1.131, 12.103], [5.961, 2.344, 11.408], [6.166, 9.104, 7.288], [8.04, 3.655, 6.754], [2.671, 3.009, 13.534], [2.897, 5.272, 9.391], [8.334, 8.469, 8.934], [9.86, 1.13, 7.737], [0.868, 0.072, 11.284], [7.222, 1.574, 10.628], [1.154, 2.707, 9.313], [2.357, 2.89, 5.231], [8.974, 8.135, 12.908], [7.592, 7.378, 13.378], [6.804, 4.389, 5.943], [1.482, 2.92, 12.45], [1.598, 4.3, 7.24], [7.055, 7.56, 9.442], [5.981, 8.136, 5.981], [7.951, 10.056, 9.01], [1.528, 5.65, 5.03], [6.93, 10.562, 10.16], [9.491, 1.085, 6.15], [6.14, 3.902, 9.001], [8.904, 10.156, 5.698], [3.611, 9.394, 7.476], [0.962, 7.053, 5.711], [6.317, 3.506, 12.462], [0.903, 0.1, 9.647], [9.341, 8.293, 10.222], [1.386, 1.497, 11.77], [6.926, 5.064, 9.816], [8.91, 9.085, 11.601], [3.658, 6.667, 9.87], [8.875, 8.168, 7.424], [4.966, 9.235, 8.367], [0.256, 5.11, 7.743], [4.915, 6.216, 10.848], [1.633, 4.23, 9.775], [3.306, 9.262, 5.877], [2.806, 8.258, 12.189], [5.432, 10.247, 9.533], [8.444, 2.309, 5.93], [3.408, 6.724, 23.818], [3.365, 2.568, 19.342], [3.404, 1.475, 23.82], [6.584, 8.451, 13.997], [6.905, 9.164, 23.876], [10.8, 9.464, 16.327], [5.153, 1.514, 21.866], [7.386, 8.208, 19.95], [10.406, 5.353, 22.346], [5.156, 2.767, 23.45], [1.657, 8.016, 23.448], [1.55, 1.587, 19.64], [8.654, 8.017, 23.448], [7.018, 0.797, 14.485], [6.524, 9.333, 18.703], [1.799, 1.491, 15.768], [8.655, 1.517, 21.865], [1.656, 2.766, 23.449], [1.323, 3.392, 15.153], [3.406, 9.165, 23.88], [4.214, 10.469, 14.796], [1.657, 4.238, 22.06], [1.652, 1.516, 21.864], [3.406, 3.916, 23.878], [10.404, 6.721, 23.818], [8.653, 6.766, 21.863], [2.498, 7.195, 13.355], [3.6, 0.561, 16.547], [6.904, 6.723, 23.818], [10.406, 3.912, 23.871], [3.334, 10.55, 20.256], [3.408, 0.103, 22.351], [3.055, 8.979, 18.829], [6.905, 1.474, 23.82], [6.906, 5.353, 22.347], [10.338, 5.761, 20.257], [11.261, 3.416, 19.709], [1.598, 5.303, 19.508], [4.922, 1.504, 19.779], [8.655, 9.49, 22.06], [6.906, 0.103, 22.35], [10.406, 9.161, 23.871], [6.906, 3.915, 23.875], [9.162, 8.441, 16.917], [5.154, 6.764, 21.861], [9.654, 7.924, 18.621], [6.746, 5.606, 20.159], [4.543, 6.792, 15.172], [10.52, 1.774, 17.926], [5.155, 4.238, 22.061], [5.155, 8.015, 23.448], [3.439, 8.962, 16.898], [2.447, 4.931, 15.221], [8.656, 2.767, 23.449], [6.17, 6.485, 16.047], [5.776, 3.526, 17.237], [5.156, 9.488, 22.061], [3.638, 5.449, 20.106], [5.478, 10.109, 13.418], [8.567, 6.652, 19.753], [10.407, 0.103, 22.348], [1.66, 9.489, 22.062], [3.406, 5.352, 22.348], [8.655, 4.239, 22.059], [4.939, 0.151, 18.153], [8.01, 10.318, 17.335], [6.24, 2.847, 19.048], [2.072, 7.325, 18.764], [9.985, 6.823, 16.06], [10.406, 1.471, 23.821], [1.655, 6.764, 21.864], [4.889, 7.969, 19.157], [6.782, 0.33, 20.082], [4.131, 5.091, 13.473], [6.088, 4.522, 15.439], [2.029, 0.237, 18.0], [9.947, 5.307, 16.987], [2.112, 7.288, 15.848], [1.821, 4.102, 11.379], [2.605, 7.457, 10.764], [1.097, 5.155, 17.565], [8.585, 5.253, 18.06], [5.406, 5.569, 17.836], [7.474, 2.531, 16.585], [8.073, 3.582, 14.184], [9.967, 4.087, 15.733], [7.124, 6.616, 11.998], [9.604, 1.172, 15.445], [7.933, 0.941, 15.958], [5.161, 6.235, 19.616], [10.954, 0.684, 16.658], [10.439, 0.524, 20.269], [7.136, 7.937, 17.098], [8.725, 2.205, 19.527]]}, "run_times": ["melt and quench of 2 cells with the learned potential PET-MAD, 64 runs (166 atoms): 2,563 to 6,130 s each on 4 vCPUs (AMD EPYC, Intel Xeon).", "r²SCAN relaxation, 128 runs (166 atoms): 280 to 3,673 s each on 16 vCPUs (AMD EPYC, Intel Xeon).", "HSE06 single point, 4 runs (166 atoms): 729 to 1,142 s each on 16 vCPUs (AMD EPYC)."]}